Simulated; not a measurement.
{"formula": "Bi2MnF12", "space_group": "P1", "property": "relaxed structure and formation energy", "method": {"name": "r²SCAN+U (U = 1.7 eV on Mn)", "program": "dft", "known_error": "On oxides and halides with a U in our tests, it missed measured formation enthalpies by 0.03 eV per atom and volumes by 1% on average. Its competing phases and elements may have used one too. Put on one zero, their energies agreed within 0.13 meV per atom in nine of ten, but about one magnetic run in fifty ended in another state."}, "notes": ["The values with spin–orbit coupling rest on a further run, with no atom moved and the spins started along c. All the others leave it out. In our tests on four compounds of Pb, formation energies lay 0.12 eV per atom below measured enthalpies on average without the coupling, and 0.03 below with it.", "The hull is built from a list of measured and predicted phases of these elements, in the same method. Most of those were relaxed by a learned potential and then loosely by DFT, which in a few left the potential's cell as it was.", "The energies of the metals with a U, and of O₂, F₂ and Cl₂, each have a shift that is fitted to measured formation enthalpies.", "In our tests on fluorides of Cr and Co, the method favoured the metal's higher valence by about 0.2 eV per metal atom, which bears on the energy above the hull.", "A label such as Bi1 counts that element's sites, in the structure's order.", "The formation energy is relative to rhombohedral Bi, Mn's fitted energy and F₂'s fitted energy.", "In our tests on five chlorides and bromides, the gap in r²SCAN with a U was up to 1.5 eV too narrow. We have tested no fluoride, whose gap may be several eV too narrow.", "r²SCAN+U can choose the wrong magnetic order, or give one to a crystal that really has none."], "caution": "Some of these results are doubtful; see the notes after them.", "values": {"formation_energy_eV_per_atom": -2.267, "energy_above_hull_meV_per_atom": 28, "band_gap_eV": 1.92, "gap_is_direct": false, "least_direct_gap_eV": 1.97, "density_g_per_cm3": 5.79, "volume_Å3_per_atom": 13.39, "magnetic_order": "ferromagnetic", "kind_of_order_is_decided_in_this_method": false, "net_moment_μB_per_formula_unit": 3.0, "formation_energy_with_spin_orbit_eV_per_atom": -2.193, "band_gap_with_spin_orbit_eV": 1.94, "dimensions_of_bonding": 3, "is_polar": true, "nearest_neighbours_Å": {"Mn–F": 1.74, "Bi–F": 1.97}, "neighbours": {"Bi1": "8 F (1 at 2.01 and 7 at 2.27 to 2.85 Å)", "Bi2": "7 F at 1.97 to 2.19 Å [1 more F at 2.92 Å]", "Mn": "6 F at 1.74 to 1.91 Å [MnF₆ octahedron, angles 87 to 94°]", "F1 and F7": "2 Bi (1 at 2.03 to 2.06 and 1 at 2.43 to 2.62 Å) (111 to 115° apart)", "F2, F5, F8 and F10": "1 Mn at 1.81 to 1.91 Å and 1 Bi at 2.18 to 2.42 Å (Mn–F–Bi 142 to 165°)", "F3 and F4": "1 Bi at 1.97 to 2.01 Å", "F6": "2 Bi at 2.14 and 2.27 Å (114° apart)", "F9": "1 Mn at 1.74 Å", "F11": "1 Mn at 1.76 Å and 1 Bi at 2.49 Å (Mn–F–Bi 163°)", "F12": "2 Bi at 2.01 and 2.85 Å (107° apart)"}, "shortest_distances_of_other_pairs_Å": {"Bi–Bi": 3.71, "Bi–Mn": 3.86}, "lowest_mixture_of_other_formulas": [{"formula": "BiF5", "space_group": "I4/m", "share_of_atoms": 0.4, "formation_energy_eV_per_atom": -1.958, "structure_is_from": "the Materials Project"}, {"formula": "MnF4", "space_group": "I4_1/a", "share_of_atoms": 0.333, "formation_energy_eV_per_atom": -2.434, "structure_is_from": "the Materials Project"}, {"formula": "BiF3", "space_group": "Pnma", "share_of_atoms": 0.267, "formation_energy_eV_per_atom": -2.628, "structure_is_from": "the Materials Project"}], "energy_above_that_mixture_meV_per_atom": 28}, "structure": {"cell": {"a": 5.171, "b": 5.176, "c": 8.285, "alpha": 101.7, "beta": 97.57, "gamma": 108.77}, "sites": [["Bi", "1a", 0, 0, 0], ["Bi", "1a", 0.3809, -0.0401, 0.6522], ["Mn", "1a", 0.7003, 0.5283, 0.3178], ["F", "1a", 0.0134, 0.7588, 0.7196], ["F", "1a", 0.0876, 0.6926, 0.4176], ["F", "1a", 0.1988, 0.7416, 0.0536], ["F", "1a", 0.2312, 0.2201, 0.5634], ["F", "1a", 0.3335, 0.3553, 0.2193], ["F", "1a", 0.3668, 0.208, 0.8892], ["F", "1a", 0.5128, 0.7297, 0.7919], ["F", "1a", 0.6026, 0.7725, 0.4848], ["F", "1a", 0.6736, 0.2853, 0.4384], ["F", "1a", 0.754, 0.796, 0.1992], ["F", "1a", 0.7855, 0.313, 0.1558], ["F", "1a", 0.7799, 0.2187, 0.7466]], "relaxed_in": "r²SCAN+U (U = 1.7 eV on Mn)", "before_relaxation": {"source": "a calculated one from the Open Quantum Materials Database", "space_group": "P1", "cell": {"a": 4.863, "b": 4.936, "c": 8.097, "alpha": 102.14, "beta": 93.95, "gamma": 115.3}, "sites": [["Bi", "1a", 0, 0, 0], ["Bi", "1a", 0.447, 0.0481, 0.6568], ["Mn", "1a", 0.714, 0.529, 0.3327], ["F", "1a", 0.0231, 0.7859, 0.7208], ["F", "1a", 0.1399, 0.7363, 0.4055], ["F", "1a", 0.2053, 0.7366, 0.0645], ["F", "1a", 0.2394, 0.2787, 0.574], ["F", "1a", 0.3025, 0.317, 0.2628], ["F", "1a", 0.4289, 0.3059, 0.9051], ["F", "1a", 0.511, 0.7817, 0.811], ["F", "1a", 0.6521, 0.7756, 0.515], ["F", "1a", 0.71, 0.2598, 0.4602], ["F", "1a", 0.7317, 0.8003, 0.2143], ["F", "1a", 0.759, 0.2884, 0.153], ["F", "1a", 0.8891, 0.2949, 0.7879]]}}, "notes_on_the_results": {"notes": ["DFT reaches this structure both by itself and after a learned potential has taken the relaxation's first steps. No distortion of lower symmetry was looked for, except any that an order of spins or orbitals brings, so the crystal may be unstable against one.", "The lowest orders that were compared lie within 1 meV per magnetic atom of each other, so in this method the crystal would order only below about 10 K, if at all, unless other pairs of spins couple more strongly.", "The crystal's relaxation moved far from the starting structure.", "Through its 8 F, Bi1 shares edges with 2 Bi, and corners with 3 Mn. Through its 7 F, Bi2 shares edges with 2 Bi, and corners with 2 Mn. Through its 6 F, Mn shares corners with 5 Bi.", "Learned potentials relaxed some other structures of this formula and put them higher, and DFT didn't calculate them, so one may still be lower.", "The magnetic order is undecided, since the lowest states are too close to rank with confidence.", "The gap depends on the order: in r²SCAN+U and on the same k-points, another state, with opposed spins and no net moment, has a gap that is 0.05 eV wider.", "Occupations of the d shells' natural orbitals, out of 1 for each spin, with U = 1.7 eV on Mn: Mn, majority 0.99 × 3, 0.42, 0.38 and minority 0.30, 0.27, 0.15, 0.14, 0.12.", "The band gap is indirect, from a point near k = (−0.11, 0.4, 0.13) to a point near k = (−0.36, 0.07, 0.12). Both edges of the gap belong to the majority spin. The least direct gap within one spin lies at a point near k = (0.41, −0.55, 0.33). Here k is in the reciprocal axes of the conventional cell."]}, "run_times": {"relaxation_and_ground_state": ["The learned potential PET-OMat, first guess at the structure, which DFT may not use (15 atoms): 12 s on 4 vCPUs (Intel Xeon).", "r²SCAN+U single point, 23 runs (spin-polarised): from 9 s (15 atoms, 60 k-points, light settings) to 49 s (30 atoms, 98 k-points) on 16 vCPUs, summing to 7.3 min.", "r²SCAN+U single point (15 atoms, 60 k-points, light settings): 22 s on 4 vCPUs (AMD EPYC).", "r²SCAN+U relaxation, 5 runs (15 atoms, spin-polarised): from 13 s (48 k-points, 2 steps) to 43 s (60 k-points, 11 steps) on 16 vCPUs (AMD EPYC), summing to 2.3 min.", "r²SCAN+U single point with band energies, 4 runs (15 atoms, spin-polarised): from 14 s (48 k-points, bands at 22 k-points) to 2.0 min (196 k-points, bands at 217 k-points) on 16 vCPUs (AMD EPYC), summing to 3.5 min.", "r²SCAN+U+SOC single point with band energies (15 atoms, 48 k-points, bands at 22 k-points): 2.6 min on 16 vCPUs (AMD EPYC).", "Together these used 4.2 vCPU-hours."]}}